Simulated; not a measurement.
{"formula": "Ta3N5", "space_group": "Cmcm", "property": "relaxed structure and ground state", "method": {"name": "AM05", "program": "VASP 6.6.1", "in_general": "The crystal is relaxed with density functional theory in VASP, a plane-wave PAW code, using AM05, a GGA functional, with spin. DFT starts from a learned potential's guess (PET-MAD or PET-OMat) where that lies near the starting structure, and from the starting structure too where the guess goes far. A few collinear magnetic orders are tried wherever a moment survives, and the relaxation keeps the starting symmetry unless such an order lowers it. All this is at 0 K, for perfectly ordered crystals, without zero-point energy, spin–orbit coupling, a Hubbard U or long-range dispersion forces. VASP gives the energies, forces and stresses, and our own optimiser moves the atoms and the cell, with the stress corrected for the finite cutoff.", "caveats": ["H₂ and N₂ may have been run in smaller boxes in this functional, which moves their energies by about 4 and 3 meV per atom."]}, "values": {"volume_Å3_per_atom": 12.66, "density_g_per_cm3": 10.05, "formation_energy_eV_per_atom": -1.042, "band_gap_eV": 1.14, "least_direct_gap_eV": 1.41, "magnetic_order": "none"}, "structure": {"cell": {"a": 3.877, "b": 10.211, "c": 10.234}, "sites": [["Ta", "4c", 0, 0.199, 0.25], ["Ta", "8f", 0, 0.1337, 0.5592], ["N", "4c", 0, 0.7642, 0.25], ["N", "8f", 0, 0.047, 0.1198], ["N", "8f", 0, 0.3087, 0.0734]], "relaxed_in": "AM05", "starting_structure": "a measured one from the Crystallography Open Database", "before_relaxation": {"space_group": "Cmcm", "cell": {"a": 3.886, "b": 10.212, "c": 10.262}, "sites": [["Ta", "4c", 0, 0.1971, 0.25], ["Ta", "8f", 0, 0.1346, 0.5591], ["N", "4c", 0, 0.7632, 0.25], ["N", "8f", 0, 0.047, 0.1195], ["N", "8f", 0, 0.3086, 0.0738]]}}, "measured": ["Measured at 16 K: a = 3.886 Å, b = 10.212 Å and c = 10.262 Å (Acta Crystallographica C 47, 2291, 1991; COD 1005006). The relaxed volume is 0.5% smaller. In the measured cell, the relaxed fractional coordinates put every atom within 0.02 Å of its measured place."], "notes_on_the_results": {"notes": ["Relaxed Ta₃N₅: space group Cmcm, 16 atoms in the primitive cell, 12.66 Å³ per atom, 10.05 g/cm³", "Neighbours: Ta1 has 6 N (4 at 2.05 and 2 at 2.13 Å) and 6 Ta (2 at 3.23 and 4 at 3.24 Å). Ta2 has 6 N at 1.95 to 2.24 Å and 6 Ta at 2.99 to 3.30 Å. N1 has 4 Ta (2 at 2.05 and 2 at 2.21 Å). N2 has 3 Ta (1 at 1.95, 1 at 2.03 and 1 at 2.05 Å). N3 has 4 Ta (2 at 2.03, 1 at 2.13 and 1 at 2.24 Å).", "Formation energy: −1.042 eV per atom, from bcc Ta (space group Im-3m) and N₂ molecules.", "Magnetism: no moments survive from a start with parallel spins.", "Band gap (AM05): 1.14 eV, indirect, from a point near k = (0.28, 0, 0) to the zone-boundary point k = (0, 1, 0). The least direct gap is 1.41 eV, at a point near k = (0, 0.5, 0). Here k is in the reciprocal axes of the conventional cell."]}, "run_times": {"this_calculation": ["VASP, AM05 single point, 2 runs (16 atoms): 2.4 min (96 k-points) and 9.9 min (24 k-points, spin-polarised, light settings) on 32 vCPUs (AMD EPYC).", "The learned potential PET-OMat, finite-difference Hessian to precondition DFT's relaxation (16 atoms): 5 s on 4 vCPUs (AMD EPYC).", "VASP, AM05 relaxation (16 atoms, 24 k-points, 4 steps): 1.7 min on 32 vCPUs (AMD EPYC).", "VASP, AM05 single point with band energies (16 atoms, 48 k-points, bands at 117 k-points): 2.8 min on 32 vCPUs (AMD EPYC).", "Together these used 9.0 vCPU-hours."]}}